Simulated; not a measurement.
{"formula": "C5HN7", "space_group": "P2_1/c", "property": "Bader charges", "method": {"name": "r²SCAN+rVV10, with Bader's analysis of the density", "program": "our DFT code", "known_error": "In our tests on over 100 crystals, our DFT code's and VASP's mean charges of an element differed by 0.01 e in the median, and by about 0.3 e at most, in perchlorates, where our DFT code's match a calculation with all the electrons."}, "notes": ["Sites are numbered by element in the order of the structure's list, and are given only where an element's atoms differ by 0.05 e or more.", "A Bader charge is not an oxidation state: in a salt it's usually smaller, and in an alloy it also counts how the atoms share the space.", "Our own script averages the atoms' charges, and gives any maximum of the density on a bond between two like atoms of a non-metal or metalloid to those atoms.", "The remaining notes are on the crystal's structure and ground state.", "In a crystal of molecules, the gap in r²SCAN+rVV10 was typically 35 to 45% narrower than by G₀W₀ in our tests."], "structure": {"cell": {"a": 7.218, "b": 12.68, "c": 9.223, "beta": 127.82}, "sites": [["C", "4e", 0.015, 0.244, 0.5029], ["C", "4e", 0.0144, 0.5772, 0.1615], ["C", "4e", 0.0764, 0.6796, 0.1494], ["C", "4e", 0.2026, 0.22, 0.6863], ["C", "4e", 0.263, 0.6704, 0.7269], ["H", "4e", 0.3751, 0.7128, 0.4292], ["N", "4e", 0.04, 0.5082, 0.8356], ["N", "4e", 0.1032, 0.6625, 0.547], ["N", "4e", 0.2538, 0.7372, 0.2952], ["N", "4e", 0.3575, 0.2008, 0.8368], ["N", "4e", 0.4317, 0.5157, 0.7734], ["N", "4e", 0.4331, 0.5982, 0.8455], ["N", "4e", 0.4527, 0.0623, 0.2271]], "relaxed_in": "r²SCAN+rVV10", "starting_structure": "a measured one from the Crystallography Open Database"}, "values": {"mean_charges_e": {"C": 0.97, "H": 0.56, "N": -0.77}, "charges_of_unlike_sites_e": {"C1": 0.65, "C2": 0.98, "C3": 0.59, "C4": 0.99, "C5": 1.64, "N1": -1.22, "N2": -1.16, "N3": -1.31, "N4": -1.29, "N5": -0.14, "N6": -0.47, "N7": 0.17}, "mean_basin_volumes_Å3": {"C": 8.3, "H": 2.2, "N": 16.8}}, "ground_state": {"method": "r²SCAN+rVV10", "program": "our DFT code", "energy_above_hull_meV_per_atom": 446, "magnetic_order": "none"}, "notes_on_the_results": {"notes": ["The basins leave out 3% of the cell, where the density is under 0.001 electrons per bohr³."]}, "run_times": {"this_property": ["Our DFT code, r²SCAN+rVV10 single point with Bader charges (52 atoms, 60 k-points): 48 s on 16 vCPUs (Intel Xeon)."]}}